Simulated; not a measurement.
{"formula": "Pb2Se5", "space_group": "P1", "property": "lattice thermal conductivity", "of": {"temperature_K": 600}, "method": {"name": "the phonons' Boltzmann equation with three-phonon, four-phonon and isotope scattering, and wave-like tunnelling between branches, on forces from r²SCAN+rVV10", "program": "The DFT code, phono3py 4.13 and FourPhonon 1.3, with our own scripts for the force constants", "known_error": "In our tests near 300 K, some in PBEsol, crystals that were too anharmonic for this method or had imaginary modes came out at 0.3 to 4 times the measured value."}, "notes": ["An element's sites are numbered in the order in which the structure lists them.", "Wavevectors q are in the reciprocal axes of the conventional cell.", "The vibrations are calculated without spin–orbit coupling, which can shift them with such heavy atoms.", "The remaining notes are on the crystal's structure and ground state.", "The ground state's two gaps alone don't show whether spin–orbit coupling has inverted the bands.", "Without spin–orbit coupling, the gap in r²SCAN+rVV10 of a compound of Pb, Bi or Po can be far wider than the real one, as it is in PbTe and Bi₂Te₃."], "caution": "Some of these results are doubtful; see the notes after them.", "values": {"conductivity_W_per_m_K": null}, "structure": {"cell": {"a": 5.412, "b": 6.06, "c": 6.213, "alpha": 95.35, "beta": 94.67, "gamma": 106.42}, "sites": [["Pb", "1a", 0, 0, 0], ["Pb", "1a", 0.2205, 0.483, 0.4666], ["Se", "1a", -0.0156, -0.0627, 0.4948], ["Se", "1a", 0.1411, 0.5626, 0.99], ["Se", "1a", 0.5566, 0.5569, 0.8929], ["Se", "1a", 0.5732, 0.246, 0.2475], ["Se", "1a", 0.5778, 1.0054, 0.5402]], "relaxed_in": "r²SCAN+rVV10", "starting_structure": "a calculated one from the Alexandria database"}, "ground_state": {"method": "r²SCAN+rVV10", "program": "dft", "energy_above_hull_meV_per_atom": 88, "magnetic_order": "none"}, "notes_on_the_results": {"notes": ["The conductivity isn't settled, since in displacements as large as thermal motion's at 600 K the cubic forces are 36.8% of the harmonic ones, and we trust force constants of the lattice at rest only up to 30%. The fitted force constants give no imaginary phonon.", "Its phonons' widths are on average 23.2% of their frequencies, counting none as over 100%, where we trust this perturbation theory only up to 8%. Without four-phonon scattering, whose calculated rates are unsure once they are so high, the mean width would be 15.1%. The solution itself came to 0.34 W/(m K), as a mean over directions. That and the figures below may be far off, and count as no values. In our tests, crystals that were too anharmonic mostly came out at 0.4 to 0.9 times their measured conductivities, but CuI at 4 times. The force constants were fitted to the forces in 296 randomly displaced supercells, with Born charges found by perturbation theory with r²SCAN.", "By direction, the solution came to 0.33 W/(m K) along a, 0.32 along b and 0.39 along c, and its principal values are 0.25, 0.34 and 0.42. The lowest lies 27° from the normal to a and c.", "The heat capacity is 1.49 MJ/(m³ K). In displacements as large as classical thermal motion's, the cubic forces are 37% of the harmonic ones. The strongest bonds set that figure, which says little of a loosely held atom. Over all the modes, most of which carry little heat, the phonons' widths are on average 23.2% of their frequencies, and would be 15.1% without four-phonon scattering. Four-phonon collisions make 26% of the scattering of those that carry the heat.", "Half of the heat is carried by phonons below 22 cm⁻¹, and nine tenths below 97, in a spectrum that reaches 260 and whose widest gap runs from 155 to 202. Half is carried by free paths of over 3.4 nm, in modes that hold 0.66% of the heat capacity. Half is carried by phonons that are faster than 1.4 km/s, and half by those that live longer than 2.4 ps. These medians follow whichever modes still carry the heat, so more scattering can raise them.", "By frequency, in steps of 20 cm⁻¹ from zero, the shares of the heat are 45, 26, 10, 5, 4, 2, 1 and 1%, with 5% above 160. By branch, counted from the lowest at each wavevector, the first 6 carry 29, 21, 20, 3, 5 and 2%, and the other 15 together 20%.", "These are the 8 modes with the largest shares of the heat on this mesh of 1,573 wavevectors, each with its number of equivalent wavevectors, its frequency, speed and lifetime, and their joint share: branch 1 at q = (0, 0, 1/11), ×2, 3 cm⁻¹, 2.4 km/s, 36 ps, 7.1%; branch 3 at q = (1/13, 0, 0), ×2, 15 cm⁻¹, 2.9 km/s, 8.1 ps, 2.3%; branch 1 at q = (1/13, 0, 0), ×2, 6 cm⁻¹, 1.5 km/s, 26 ps, 2.1%; branch 3 at q = (0, 1/11, 0), ×2, 16 cm⁻¹, 2.9 km/s, 5.6 ps, 1.8%; branch 2 at q = (0, 0, 1/11), ×2, 9 cm⁻¹, 1.4 km/s, 25 ps, 1.6%; branch 3 at q = (1/13, −1/11, 0), ×2, 18 cm⁻¹, 2.8 km/s, 5.3 ps, 1.6%; branch 2 at q = (1/13, 0, 0), ×2, 8 cm⁻¹, 1.5 km/s, 19 ps, 1.5%; branch 2 at q = (0, 1/11, 0), ×2, 8 cm⁻¹, 1.4 km/s, 19 ps, 1.4%. The modes nearest Γ also stand for the longer waves that the mesh misses, so their shares, and those of the lowest frequencies, depend on the mesh. The four-phonon rates are sampled at random, so the lifetime and share of a mode that is scattered mostly that way can be far off.", "It would be 22% higher without four-phonon scattering, the same with one isotope of each element, and 1% lower by relaxation times, which treat every collision as resisting the flow. Tunnelling between modes gives 58% of it, or 0.19 W/(m K), which is left out of the shares of the heat above. Our own correction for the longest sound waves, which phono3py's mesh samples poorly, gives 6% of the conductivity. In grains of 100 nm, whose walls scatter every phonon, it is 0.32 W/(m K), or 94% as much. That includes 0.19 W/(m K) of tunnelling, which was calculated again with the walls' scattering added to the modes' widths. Of the heat in those grains, tunnelling aside, half is carried below 25 cm⁻¹ and nine tenths below 103, and the lowest three branches carry 66%. With tunnelling, the conductivity within such a grain is 0.32 W/(m K) along a, 0.31 along b and 0.37 along c. Tunnelling isn't calculated again for the mean values without four-phonon scattering and with one isotope of each element, but is held at 0.19 W/(m K).", "By the fitted force constants, the lowest optical mode at Γ is 32 cm⁻¹, with 80% of its kinetic energy on Pb (47% on Pb1 and 34% on Pb2) and 20% on Se; and the lowest mode of the waves that double the cell, at q = (0, 1/2, 0), is 24 cm⁻¹, with 80% of its kinetic energy on Pb (58% on Pb1 and 22% on Pb2) and 20% on Se. Under 40 cm⁻¹ the fit can be off by tens of cm⁻¹, and can hide a weak instability. A mode can be low because its atoms are heavy, so these shares needn't show which atom is held most loosely.", "At 600 K its phonons are strongly damped. Heat then also shifts their frequencies, which is left out, and can change the value by a third or more.", "A separate calculation of its harmonic spectrum, by frozen waves, found no imaginary mode at its own wavevectors.", "The remaining notes are on the crystal's structure and ground state.", "The crystal's relaxation moved far from the starting structure."]}, "run_times": {"this_property": ["Drawing of randomly displaced supercells: 2 s on 4 vCPUs (AMD EPYC).", "r²SCAN+rVV10 single point, 298 runs: from 8 s (21 atoms, 30 k-points) to 38 s (21 atoms, 36 k-points) on 16 vCPUs, summing to 91 min.", "r²SCAN+rVV10 single point, 2 runs (21 atoms, 2×2×2 k-mesh): 13 to 14 s each on 4 vCPUs (AMD EPYC).", "r²SCAN DFPT permittivity and Born charges with their ground state (7 atoms, 210 k-points, 441-point k-mesh for the density and further k-points of its own for the field's response): 3.1 min on 16 vCPUs (AMD EPYC).", "phono3py and FourPhonon, phonon Boltzmann transport with three-phonon scattering and randomly sampled four-phonon processes, after a fit of force constants to given forces (7 atoms, 1,573 three-phonon q-points): 12 min on 16 vCPUs (Intel Xeon).", "Together these used 28 vCPU-hours."]}}